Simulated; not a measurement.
{"formula": "PbMgF6", "space_group": "R-3", "property": "lattice thermal conductivity", "of": {"temperature_K": 300}, "method": {"name": "the phonons' Boltzmann equation with three-phonon, four-phonon and isotope scattering, and wave-like tunnelling between branches, on forces from r²SCAN", "program": "The DFT code, phono3py 4.13 and FourPhonon 1.3, with our own scripts for the force constants", "known_error": "In our test of r²SCAN near 300 K on 44 crystals that are bonded in three dimensions, it lay typically 13% above single crystals' measured values and 50% above polycrystals', and one in ten was off by a factor of 2."}, "notes": ["The conductivity is a mean over directions, for the perfect lattice as it is at 0 K, whether or not that survives to this temperature.", "The force constants were fitted to the forces in 170 randomly displaced supercells, with Born charges found by perturbation theory with r²SCAN.", "The strongest bonds set the cubic forces' share, which says little of a loosely held atom.", "The carriers' medians are weighted by the heat that each mode carries, and that of the free path needn't be the product of the other two. These medians follow whichever modes still carry the heat, so more scattering can raise them.", "Branches are counted from the lowest at each wavevector.", "The phonons' mesh has 1,089 wavevectors, and a listed mode's share of the heat is that of all its equivalent wavevectors together. The modes nearest Γ also stand for the longer waves that the mesh misses, so their shares, and those of the lowest frequencies, depend on the mesh.", "Tunnelling between branches is in the conductivity, and is left out of the shares of the heat and of the medians.", "The grains' walls are taken to scatter every phonon. The values by axis within one grain have the bulk crystal's tunnelling.", "Wavevectors q are in the reciprocal axes of the conventional cell.", "The vibrations are calculated without spin–orbit coupling, which can shift them with such heavy atoms.", "The remaining notes are on the crystal's structure and ground state.", "The gap of a halide in r²SCAN is typically 25 to 35% too narrow, by our tests."], "caution": "The crystal's structure or ground state is in some doubt; see the notes after the results.", "structure": {"cell": {"a": 5.185, "c": 14.162}, "sites": [["Pb", "3a", 0, 0, 0], ["Mg", "3b", 0, 0, 0.5], ["F", "18f", 0.0093, 0.3714, 0.2482]], "relaxed_in": "r²SCAN", "starting_structure": "a measured one from the Crystallography Open Database"}, "values": {"conductivity_W_per_m_K": 4.9, "conductivity_by_axis_W_per_m_K": {"a": 4.2, "b": 4.2, "c": 6.1}, "isotopically_pure_conductivity_W_per_m_K": 4.9, "conductivity_in_100_nm_grains_W_per_m_K": 3.7, "conductivity_by_axis_within_one_100_nm_grain_W_per_m_K": {"a": 3.3, "b": 3.3, "c": 4.4}, "frequency_below_which_heat_is_carried_in_100_nm_grains_cm-1": {"50%": 56, "90%": 167}, "percent_of_heat_by_the_lowest_three_branches_in_100_nm_grains": 85, "lattice_thermal_diffusivity_mm2_per_s": 1.9, "isochoric_heat_capacity_MJ_per_m3_K": 2.54, "heat_carriers": {"median_free_path_nm": 22, "median_speed_km_per_s": 2.5, "median_lifetime_ps": 8.6, "percent_of_heat_capacity_that_carries_half_the_heat": 1.8}, "frequency_below_which_heat_is_carried_cm-1": {"50%": 48, "90%": 134}, "percent_of_heat_by_frequency_cm-1": {"0 to 25": 21, "25 to 50": 32, "50 to 75": 28, "75 to 100": 9, "100 to 125": 1, "125 to 150": 2, "150 to 175": 2, "175 to 200": 1, "200 to 225": 1, "over 225": 4}, "percent_of_heat_by_branch": {"1": 33, "2": 34, "3": 22, "4": 0, "5": 1, "6": 1, "7 to 24": 10}, "modes_that_carry_the_most_heat": [{"branch": 2, "at": "q = (1/11, 0, 0)", "equivalent_wavevectors": 6, "frequency_cm-1": 16, "speed_km_per_s": 3.4, "lifetime_ps": 56, "percent_of_heat": 4.9}, {"branch": 1, "at": "q = (1/11, 0, 0)", "equivalent_wavevectors": 6, "frequency_cm-1": 15, "speed_km_per_s": 3.2, "lifetime_ps": 52, "percent_of_heat": 4.0}, {"branch": 2, "at": "q = (0, 1/11, 1/3)", "equivalent_wavevectors": 6, "frequency_cm-1": 21, "speed_km_per_s": 2.9, "lifetime_ps": 47, "percent_of_heat": 2.9}, {"branch": 3, "at": "q = (1/11, 0, 0)", "equivalent_wavevectors": 6, "frequency_cm-1": 24, "speed_km_per_s": 4.2, "lifetime_ps": 22, "percent_of_heat": 2.8}, {"branch": 3, "at": "q = (0, 0, 1/3)", "equivalent_wavevectors": 2, "frequency_cm-1": 30, "speed_km_per_s": 3.7, "lifetime_ps": 32, "percent_of_heat": 1.5}, {"branch": 1, "at": "q = (0, 1/11, 1/3)", "equivalent_wavevectors": 6, "frequency_cm-1": 19, "speed_km_per_s": 2.2, "lifetime_ps": 42, "percent_of_heat": 1.5}, {"branch": 3, "at": "q = (1/11, 0, 1/3)", "equivalent_wavevectors": 6, "frequency_cm-1": 38, "speed_km_per_s": 3.7, "lifetime_ps": 14, "percent_of_heat": 1.4}, {"branch": 2, "at": "q = (2/11, −1/11, 1/3)", "equivalent_wavevectors": 6, "frequency_cm-1": 33, "speed_km_per_s": 3.5, "lifetime_ps": 19, "percent_of_heat": 1.4}], "heat_capacity_weighted_anharmonic_linewidth_percent_of_frequency": 3.2, "cubic_forces_at_classical_thermal_displacements_percent_of_harmonic": 20, "four_phonon_percent_of_heat_carrying_phonons_scattering": 11, "tunnelling_percent_of_conductivity": 6}, "ground_state": {"method": "r²SCAN", "program": "dft", "energy_above_hull_meV_per_atom": 0, "magnetic_order": "none"}, "notes_on_the_results": {"notes": ["The conductivity would be 12% higher without four-phonon scattering, and 1% lower in the relaxation-time approximation.", "Our own correction for the longest sound waves, which phono3py's mesh samples poorly, gives 9% of the conductivity.", "Tunnelling isn't calculated again for the mean values without four-phonon scattering, with one isotope of each element and in grains, but is held at 0.29 W/(m K).", "By the fitted force constants, the lowest optical mode at Γ is 123 cm⁻¹, with 100% of its kinetic energy on F; and the lowest mode of the waves that double the cell, at q = (0, 1/2, 1), is 48 cm⁻¹, with 70% of its kinetic energy on Pb and 23% on F.", "A separate calculation of its harmonic spectrum, by frozen waves, found no imaginary mode at its own wavevectors.", "The remaining notes are on the crystal's structure and ground state.", "Learned potentials relaxed some other structures of this formula and put them higher, and DFT didn't calculate them, so one may still be lower."]}, "run_times": {"this_property": ["Drawing of randomly displaced supercells: 2 s on 4 vCPUs (AMD EPYC).", "r²SCAN single point, 174 runs: from 6 s (24 atoms, 12 k-points) to 28 s (40 atoms, 12 k-points) on 4 vCPUs (AMD EPYC), summing to 44 min.", "r²SCAN DFPT permittivity and Born charges with their ground state (8 atoms, 98 k-points, further k-points of its own for the field's response): 8 s on 16 vCPUs (AMD EPYC).", "phono3py and FourPhonon, phonon Boltzmann transport with three-phonon scattering and randomly sampled four-phonon processes, after a fit of force constants to given forces (8 atoms, 1,089 three-phonon q-points): 3.7 min on 16 vCPUs (AMD EPYC).", "Together these used 3.9 vCPU-hours."]}}